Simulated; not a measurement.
{"formula": "CuFeS2", "space_group": "I-42d", "property": "the optical frequencies, with the atoms that move in each", "method": {"name": "lattice dynamics at Γ, starting from the crystal as relaxed in vdW-DF3-opt2", "program": "VASP 6.6.1", "run_in": "vdW-DF3-opt2", "as_run": ["VASP calculated the vibrations at Γ from displacements in vdW-DF3-opt2, for the relaxed crystal, in its magnetic order."], "in_general": "The harmonic frequencies at the zone centre of the primitive cell are calculated in the ground state's own method and magnetic order, for a metal or an insulator. They leave out the longitudinal shift, anharmonicity and the rest of the zone, so they can't show that a crystal is stable. Against 15 or more crystals' measurements, r²SCAN's and HSE06's highest frequency was typically 2 or 3% off, more if soft. Our DFT code gives the force constants, or VASP the forces on displaced atoms, from which our own scripts take them. The scripts impose the crystal's symmetry and the acoustic sum rule, and find the modes.", "caveats": ["The ground state's runs didn't search the filling of the open d or f shell, so a state of lower energy, perhaps with a gap, may have been missed."]}, "notes": ["VASP calculated the vibrations at Γ from displacements in vdW-DF3-opt2, for the relaxed crystal, in its magnetic order."], "values": {"lowest_optical_vibration_at_Γ_in_cm⁻¹": 74, "highest_vibration_at_Γ_without_the_longitudinal_shift_in_cm⁻¹": 374}, "structure": {"cell": {"a": 5.221, "c": 10.266}, "sites": [["Cu", "4a", 0, 0, 0], ["Fe", "4b", 0, 0, 0.5], ["S", "8d", 0.2612, 0.25, 0.125]], "relaxed_in": "vdW-DF3-opt2", "starting_structure": "a measured one from the Crystallography Open Database"}, "notes_on_the_results": {"notes": ["Optical vibrations at Γ in cm⁻¹, each with the element that has the largest share of its kinetic energy: 74 (×2, 72% Cu), 78 (55% Cu), 81 (43% Cu), 96 (×2, 53% Fe), 184 (×2, 50% Cu), 191 (45% Fe), 264 (74% S), 269 (×2, 75% S), 283 (100% S), 288 (100% S), 316 (×2, 61% S), 328 (100% S), 334 (68% S), 361 (×2, 67% S), 374 (70% S).", "Each element's frequency in cm⁻¹, if one of its atoms moved in every primitive cell, all in step, with the other atoms held, as a root mean square over sites and directions: Cu 143, Fe 223 and S 278. The root mean square of all the frequencies at Γ, with the three acoustic ones as zero, is 237 cm⁻¹."]}, "run_times": {"this_calculation": ["VASP, vdW-DF3-opt2 forces in one displaced cell for Γ phonons, 12 runs (8 atoms, 600 k-points, spin-polarised): 7.2 to 22 min each on 16 vCPUs, summing to 2.5 h."]}}